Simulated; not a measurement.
{"formula": "CuSbF6", "space_group": "Fm-3m", "property": "band gap", "method": {"name": "HSE06, without phonons or spin–orbit coupling, but for the values that name the coupling", "program": "dft", "known_error": "In our tests on 80 compounds of Cu or Ag, HSE06 missed the measured gap by 0.35 eV on average, and was usually too narrow."}, "notes": ["The change that spin–orbit coupling makes to the gap is from HSE06 made self-consistent with it.", "The remaining notes are on the crystal's structure and ground state.", "r²SCAN puts Cu's and Ag's filled d levels too high, so such a compound's gap is typically 1 to 2 eV too narrow, and can close."], "structure": {"cell": {"a": 8.066}, "sites": [["Cu", "4a", 0, 0, 0], ["Sb", "4b", 0.5, 0.5, 0.5], ["F", "24e", 0.259, 0, 0]], "relaxed_in": "r²SCAN", "starting_structure": "a calculated one, made by putting other elements into a structure from the Materials Project or the Crystallography Open Database and relaxing it with the learned potential PET-OMat"}, "values": {"band_gap_eV": 0.48, "gap_type": "direct", "valence_top_at": "Γ", "conduction_bottom_at": "Γ", "least_direct_gap_eV": 0.48, "band_gap_with_spin_orbit_eV": 0.47, "least_direct_gap_with_spin_orbit_eV": 0.47}, "ground_state": {"method": "r²SCAN", "program": "dft", "energy_above_hull_meV_per_atom": 62, "band_gap_eV": 0.0, "band_gap_with_spin_orbit_eV": 0.0, "magnetic_order": "none"}, "notes_on_the_results": {"notes": ["The valence bands are as high at X, to within 0.01 eV."]}, "run_times": {"this_property": ["HSE06 single point with band energies, 2 runs (8 atoms, 5×5×5 k-mesh): 20 s (bands at 5 k-points) and 21 s (bands at 2 k-points) on 16 vCPUs (AMD EPYC).", "HSE06 single point (8 atoms, 5×5×5 k-mesh): 15 s on 16 vCPUs (AMD EPYC).", "HSE06+SOC single point with band energies, 2 runs (8 atoms, 5×5×5 k-mesh, bands at 2 k-points): 80 to 85 s each on 16 vCPUs (AMD EPYC).", "Together these used 59 vCPU-minutes."]}}